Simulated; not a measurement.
{"formula": "C15H10MnO7", "space_group": "C2/c", "property": "electric field gradients and quadrupole couplings", "method": {"name": "r²SCAN+rVV10", "program": "dft", "known_error": "In our tests on 74 crystals, none a known magnet or with a U, 83 quadrupole couplings lay typically 10% from the measured ones, but small ones can be far off, and in four salts with nearly degenerate d orbitals Fe's Mössbauer splittings were mostly 1.6 to 3 times too large."}, "notes": ["The gradients are for atoms at rest. Vzz is the tensor's principal value of largest size. A coupling is the size of eQVzz/h, for the isotope's tabulated quadrupole moment Q (Stone, IAEA, INDC(NDS)-0833, 2021). A site's number counts its element's sites in the structure's order.", "The gradients are those of the magnetic state, whose order, uneven filling of the orbitals or slight distortion can give a site a gradient or an asymmetry that the structure's symmetry forbids. Where it makes a site's atoms differ, the largest is given. An NQR line leaves out the hyperfine field of that order, which would split it.", "Our tests had no ²H. Where water or a CH₃, NH₃ or NH₄ group turns, a measured coupling is an average, and can be far smaller.", "The remaining notes are on the crystal's structure and ground state.", "Without a U, the gap in r²SCAN+rVV10 of a compound with moments on an open d shell can be several times too narrow.", "r²SCAN+rVV10 can choose the wrong magnetic order, or give one to a crystal that really has none."], "structure": {"cell": {"a": 26.829, "b": 7.208, "c": 6.717, "beta": 96.64}, "sites": [["Mn", "4c", 0.25, 0.25, 0], ["H", "8f", 0.0491, 0.0572, 0.7514], ["H", "8f", 0.1054, 0.2835, 0.2119], ["H", "8f", 0.1387, 0.1335, 0.7361], ["H", "8f", 0.2048, 0.1032, 0.5702], ["H", "8f", 0.2351, 0.0913, 0.3893], ["C", "4e", 0, 0.3453, 0.25], ["C", "8f", 0.0272, 0.345, 0.7439], ["C", "8f", 0.0436, 0.47, 0.2364], ["C", "8f", 0.0611, 0.2002, 0.7432], ["C", "8f", 0.093, 0.426, 0.2209], ["C", "8f", 0.1113, 0.2441, 0.7319], ["C", "8f", 0.1273, 0.4279, 0.7169], ["C", "8f", 0.1806, 0.4686, 0.6944], ["O", "4e", 0, 0.1766, 0.25], ["O", "8f", 0.1928, 0.3683, 0.1559], ["O", "8f", 0.2119, 0.0194, 0.4634], ["O", "8f", 0.2122, 0.3336, 0.7139]], "relaxed_in": "r²SCAN+rVV10", "starting_structure": "a measured one from the Crystallography Open Database"}, "values": {"sites": {"Mn": {"Vzz_1e21_V_per_m2": -1.66, "asymmetry": 0.58, "Vzz_axis": "at 35° to its shortest bond (to O)", "isotope": "55Mn", "quadrupole_coupling_size_MHz": 13.2, "highest_NQR_line_MHz": 3.75}, "H1": {"Vzz_1e21_V_per_m2": 2.71, "asymmetry": 0.06, "isotope": "2H", "quadrupole_coupling_size_MHz": 0.187, "highest_NQR_line_MHz": 0.143}, "H2": {"Vzz_1e21_V_per_m2": 2.86, "asymmetry": 0.03, "isotope": "2H", "quadrupole_coupling_size_MHz": 0.197, "highest_NQR_line_MHz": 0.149}, "H3": {"Vzz_1e21_V_per_m2": 2.84, "asymmetry": 0.05, "isotope": "2H", "quadrupole_coupling_size_MHz": 0.196, "highest_NQR_line_MHz": 0.15}, "H4": {"Vzz_1e21_V_per_m2": 3.81, "asymmetry": 0.1, "isotope": "2H", "quadrupole_coupling_size_MHz": 0.263, "highest_NQR_line_MHz": 0.204}, "H5": {"Vzz_1e21_V_per_m2": 3.18, "asymmetry": 0.15, "isotope": "2H", "quadrupole_coupling_size_MHz": 0.219, "highest_NQR_line_MHz": 0.173}, "C1": {"Vzz_1e21_V_per_m2": 4.64, "asymmetry": 0.09}, "C2": {"Vzz_1e21_V_per_m2": 3.29, "asymmetry": 0.38}, "C3": {"Vzz_1e21_V_per_m2": 2.37, "asymmetry": 0.36}, "C4": {"Vzz_1e21_V_per_m2": 3.28, "asymmetry": 0.22}, "C5": {"Vzz_1e21_V_per_m2": 3.65, "asymmetry": 0.09}, "C6": {"Vzz_1e21_V_per_m2": 3.77, "asymmetry": 0.1}, "C7": {"Vzz_1e21_V_per_m2": 2.12, "asymmetry": 0.54}, "C8": {"Vzz_1e21_V_per_m2": 3.7, "asymmetry": 0.54}, "O1": {"Vzz_1e21_V_per_m2": -17.2, "asymmetry": 0.29, "isotope": "17O", "quadrupole_coupling_size_MHz": 10.6, "highest_NQR_line_MHz": 3.14}, "O2": {"Vzz_1e21_V_per_m2": -13.5, "asymmetry": 0.51, "isotope": "17O", "quadrupole_coupling_size_MHz": 8.35, "highest_NQR_line_MHz": 2.39}, "O3": {"Vzz_1e21_V_per_m2": -13.2, "asymmetry": 0.77, "isotope": "17O", "quadrupole_coupling_size_MHz": 8.19, "highest_NQR_line_MHz": 2.25}, "O4": {"Vzz_1e21_V_per_m2": -12.5, "asymmetry": 0.76, "isotope": "17O", "quadrupole_coupling_size_MHz": 7.74, "highest_NQR_line_MHz": 2.13}}}, "ground_state": {"method": "r²SCAN+rVV10", "program": "dft", "energy_above_hull_meV_per_atom": 168, "magnetic_order": "antiferromagnetic"}, "notes_on_the_results": {"notes": ["By Löwdin's projections, Mn's d orbitals hold 5.21 electrons, and dxy + dx²−y² − (dxz + dyz)/2 − dz² is −0.01, with z along the axis of Vzz. These counts move charge from anions to cations, so they compare only between sites with like neighbours, and to about 0.03 electron. A positive imbalance makes Vzz more positive, but uneven p orbitals, which aren't counted, often outweigh it."]}, "run_times": {"this_property": ["r²SCAN+rVV10 single point with electric field gradients (66 atoms, 75 k-points, spin-polarised): 2.3 min on 16 vCPUs (AMD EPYC).", "r²SCAN+rVV10 single point (66 atoms, 75 k-points, spin-polarised): 2.7 min on 16 vCPUs (AMD EPYC).", "Together these used 81 vCPU-minutes."]}}